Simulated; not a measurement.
{"formula": "HfZrB4", "space_group": "Pmmm", "property": "optical response and colour of a metal", "method": {"name": "r²SCAN", "program": "dft", "known_error": "In our tests on 21 metals, its reflectance near 633 nm missed the measured one by 4 percentage points in the median, but by 19 to 28 in copper, TiN and AuAl₂, and in an earlier test by 38 in VN."}, "notes": ["The spectrum is that of independent particles, without local fields or spin–orbit coupling. The free electrons' damping isn't calculated, but taken as 0.1 eV. The transitions between bands are smeared by 0.1 eV, and their lifetimes, which would smooth peaks and dips, are left out.", "A reflectance is a flat surface's at normal incidence, and the colour is that of its mirror reflection in daylight. They and ε are means over polarisations. The film is free-standing and has that mean ε, and the sunlight is AM1.5G. The sphere is far smaller than the wavelength, and a value for a range is a mean over photon energy.", "The lowest plasmon is taken as the first energy at which ε₁ rises through zero with an ε₂ under 2, or under 5 if that zero is sharp. The strongest peak of energy loss can lie far higher. Over 8 eV ε₁ often grazes zero, so the plasmon can be many eV wide, and another zero could have counted. Its energy hasn't been tested against measurement."], "structure": {"cell": {"a": 3.153, "b": 3.514, "c": 5.461}, "sites": [["Hf", "1a", 0, 0, 0], ["Zr", "1d", 0.5, 0, 0.5], ["B", "2r", 0, 0.5, 0.3316], ["B", "2t", 0.5, 0.5, 0.1654]], "relaxed_in": "r²SCAN", "starting_structure": "a calculated one from the Materials Project"}, "values": {"unscreened_plasma_energy_of_free_electrons_eV": 4.65, "least_unscreened_plasma_energy_over_polarisations_eV": 4.52, "polarisation_of_plasmon_and_onset": "none, as they are those of the mean ε", "lowest_plasmon_eV": 21.46, "interband_onset_eV": null, "reflectance_percent": {"450 nm": 51, "550 nm": 52, "633 nm": 53, "650 nm": 54}, "permittivity_at_633_nm": {"ε1": 3.1, "ε2": 22}, "interband_ε2": {"0.5 eV": 18, "0.75 eV": 23, "1 eV": 26, "1.25 eV": 27, "1.5 eV": 26, "2 eV": 21, "3 eV": 14, "5 eV": 8.0}, "colour_CIELAB": {"L*": 77, "a*": 0, "b*": 1, "C*": 1}, "sunlight_absorbed_by_an_opaque_piece_percent": 45, "daylight_through_a_10_nm_film_percent": 22, "width_of_hyperbolic_range_eV": 0.0, "absorption_of_a_small_sphere_in_water_um2_per_um3": {"400 to 700 nm": 14, "700 to 1350 nm": 4.7}, "mean_interband_ε2_from_800_to_2500_nm": 25}, "ground_state": {"method": "r²SCAN", "program": "dft", "energy_above_hull_meV_per_atom": 0, "magnetic_order": "none"}, "notes_on_the_results": {"notes": ["The free electrons' plasma energy is 4.65 eV (4.7 along a, 4.5 along b and 4.7 along c). The mean ε₁ first rises through zero at 0.80 eV, but with an ε₂ of 28 that is too damped to count as a plasmon. The lowest zero that is sharp, or has little loss, is the plasmon at 21.46 eV.", "Up to 8 eV, the mean ε₂ of the transitions between bands has a local peak of 27 at 1.2 eV. It is already over 1 at 0.3 eV, the lowest energy that is looked at, so no onset is given. A clear window, in which it stays under 1 just above the plasmon, is looked for only where the plasmon lies under 5 eV.", "The absorption of a small sphere of it in water has no strong, clear peak between 0.5 and 5 eV, but rises to 53 μm² per μm³ by 5 eV. The sphere's plasmon needs ε₁ near −3.5 and a small ε₂.", "From 4.51 eV to 5.26 eV, ε₁ is negative for one polarisation and positive for another, and that is the widest of several such stretches. But to count as hyperbolic it has to be larger in size than ε₂ in both, and no such range is 0.05 eV wide. Within that stretch it comes nearest at 5.01 eV, where ε is 1.5 + 8.0i along a, −1.5 + 8.1i along b and 1.5 + 7.9i along c."]}, "run_times": {"this_property": ["r²SCAN single point with independent-particle optics (6 atoms, 972 k-points, 486-point k-mesh for the optics, 58 bands, k·p interpolation between the k-points): 32 s on 4 vCPUs (AMD EPYC)."]}}